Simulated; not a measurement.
{"formula": "NaOH·4H2O", "space_group": "P2_12_12_1", "property": "band gap", "method": {"name": "HSE06, without phonons or spin–orbit coupling, but for the values that name the coupling", "program": "dft"}, "notes": ["Coordinates of k are in the reciprocal axes of the conventional cell."], "structure": {"cell": {"a": 6.152, "b": 6.072, "c": 12.887}, "sites": [["Na", "4a", 0.013, 0.2573, 0.2503], ["O", "4a", 0.068, 0.532, 0.5486], ["O", "4a", 0.0761, 0.5822, 0.949], ["O", "4a", 0.146, 1.0037, 0.1278], ["O", "4a", 0.154, 0.9924, 0.371], ["O", "4a", 0.2144, 0.4704, 0.742], ["H", "4a", 0.0646, 0.7418, 0.9489], ["H", "4a", 0.0656, 0.0183, 0.0606], ["H", "4a", 0.0888, 0.6895, 0.5508], ["H", "4a", 0.0731, 0.0209, 0.435], ["H", "4a", 0.1197, 0.5073, 0.7994], ["H", "4a", 0.1389, 0.492, 0.6748], ["H", "4a", 0.1952, 0.0312, 0.8942], ["H", "4a", 0.2053, 0.0284, 0.6085], ["H", "4a", 0.2181, 0.5432, 0.9851]], "relaxed_in": "r²SCAN+rVV10", "starting_structure": "a calculated one from the Materials Project"}, "values": {"band_gap_eV": 6.52, "gap_type": "direct", "valence_top_at": "Γ", "conduction_bottom_at": "Γ", "least_direct_gap_eV": 6.52, "band_gap_with_spin_orbit_eV": 6.52}, "ground_state": {"method": "r²SCAN+rVV10", "program": "dft", "energy_above_hull_meV_per_atom": 3, "band_gap_eV": 5.22, "magnetic_order": "none"}, "notes_on_the_results": {"notes": ["The valence bands are as high at the zone-boundary point k = (0, 0.5, 0), to within 0.01 eV.", "Spin–orbit coupling doesn't change the gap in r²SCAN on this structure, and so is taken not to change HSE06's."], "on_the_method": {"known_error": "In our tests on 19 crystals other than halides to which it gave over 6 eV, HSE06 missed the measured gap, mostly an edge of absorption, by 0.65 eV on average, and was usually too narrow."}}, "run_times": {"this_property": ["HSE06 single point with band energies (60 atoms, 18 k-points, bands at 6 k-points): 60 s on 16 vCPUs (AMD EPYC).", "r²SCAN single point (60 atoms, 18 k-points): 15 s on 4 vCPUs (AMD EPYC).", "r²SCAN single point (60 atoms, 72 k-points): 16 s on 16 vCPUs (AMD EPYC).", "r²SCAN single point with band energies, 2 runs (60 atoms, 18 k-points): 11 s (bands at 11 k-points) and 19 s (bands at 48 k-points) on 16 vCPUs (AMD EPYC).", "r²SCAN+SOC single point with band energies (60 atoms, 18 k-points, with a search for the band edges over many further k-points): 1.8 min on 16 vCPUs (AMD EPYC).", "Together these used 59 vCPU-minutes.", "Of these, the runs added for a study of the band edges with spin–orbit coupling (methods run: r²SCAN, r²SCAN+SOC) used 43 vCPU-minutes.", "A calculation may also rest on runs that weren't added for it."]}}